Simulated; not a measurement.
{"formula": "Au2SeBr3", "space_group": "P-1", "property": "one free layer's structure and bands, and the energy to peel it off the crystal", "method": {"name": "r²SCAN+rVV10, with HSE06 for the gap that is marked so", "program": "dft", "known_error": "In our tests its exfoliation energies lay within the wide scatter of measurements for three crystals and 35% under the one measurement for a fourth, the gaps of 11 monolayers were on average a fifth narrower than tunnelling spectra give on a substrate (which itself narrows them), and the ionisation energies of three dichalcogenides were within 0.15 eV of the usual values on a substrate, so that with the narrow gaps their affinities came out 0.4 to 0.6 eV too large, while wide-gap BN's ionisation energy was 1.5 eV too small. Those tests were all without HSE06."}, "notes": ["Energies are for each Å² that the layer has in the crystal.", "Here k is in the reciprocal vectors of the layer's cell.", "The layer's other figures leave out spin–orbit coupling.", "The shortest contact between the crystal's layers is Se–Br.", "The layer was relaxed with about 14 Å of vacuum between its images, keeping its symmetry, and wasn't tested for distortions or unstable vibrations. Its cell is converged to about 0.3% by its stress, with any steps made between relaxations in fixed cells.", "The space group and the ground state are the bulk crystal's, as are the sizes of the errors in the later notes, though their warnings about the method hold for the layer too."], "caution": "Some of these results are doubtful; see the notes after them.", "values": {"exfoliation_energy_meV_per_Å2": 19.0, "exfoliation_energy_meV_per_atom": 98, "layer_band_gap_eV": 0.65, "layer_gap_is_direct": null, "layer_least_direct_gap_eV": 0.73, "layer_least_direct_gap_at": "k = (0.5, 0)", "layer_band_gap_hse06_eV": 1.05, "layer_band_gap_with_spin_orbit_eV": 0.64, "layer_ionisation_energy_eV": 6.58, "layer_electron_affinity_eV": 5.93, "layer_magnetic_order": "none", "layer_thickness_between_outermost_nuclei_Å": 4.95, "layer_strain_when_freed_percent": {"least": -8.2, "greatest": 1.0}, "layer_spacing_in_the_crystal_Å": 5.49, "shortest_contact_between_layers_Å": 3.41}, "structure": {"free_layer": {"layer_group_in_its_standard_setting": "p-1", "cell": {"a": 6.651, "b": 8.69, "gamma": 97.44}, "columns": ["element", "x", "y", "height_Å"], "atoms": [["Au", 0.4514, 0.3077, -0.804], ["Au", 0.0982, 0.8708, -0.482], ["Au", 0.9018, 0.1292, 0.482], ["Au", 0.5486, 0.6923, 0.804], ["Se", 0.609, 0.0624, -0.87], ["Se", 0.391, 0.9376, 0.87], ["Br", 0.209, 0.1998, -2.477], ["Br", 0.8231, 0.7735, -1.97], ["Br", 0.2946, 0.5644, -0.797], ["Br", 0.7054, 0.4356, 0.797], ["Br", 0.1769, 0.2265, 1.97], ["Br", 0.791, 0.8003, 2.477]], "relaxed_in": "r²SCAN+rVV10"}, "bulk_crystal": {"cell": {"a": 6.236, "b": 6.872, "c": 8.994, "alpha": 88.01, "beta": 96.29, "gamma": 117.65}, "sites": [["Au", "2i", 0.1013, 0.1598, 0.1252], ["Au", "2i", 0.1197, 0.4923, 0.6969], ["Se", "2i", 0.1483, 0.6639, 0.9425], ["Br", "2i", 0.1176, 0.3376, 0.4407], ["Br", "2i", 0.3685, 0.3272, 0.8074], ["Br", "2i", 0.3622, 0.0041, 0.2413]], "relaxed_in": "r²SCAN+rVV10", "starting_structure": "a calculated one from the Alexandria database"}}, "ground_state": {"method": "r²SCAN+rVV10", "program": "dft", "energy_above_hull_meV_per_atom": 30, "magnetic_order": "none"}, "notes_on_the_results": {"notes": ["The layer changes its shape when it's freed, with atoms moving by up to 0.5 Å.", "The layer's gap comes out indirect, with its valence top at a point near k = (0.23, −0.5) and its conduction bottom at a point near k = (0.07, −0.25), but by under 0.1 eV, too little for the method to settle.", "In HSE06, by the DFT code, at the same positions and without spin–orbit coupling, the layer's gap is 1.05 eV, direct or nearly so. The crystal's gap in HSE06 is 0.77 eV.", "In the DFT code's r²SCAN+rVV10, the layer's gap is 0.64 eV with spin–orbit coupling and 0.65 eV without.", "The remaining notes are on the crystal's structure and ground state.", "In r²SCAN+rVV10, a gap as narrow as this crystal's is often half the real one, or less."]}, "run_times": {"this_property": ["r²SCAN+rVV10 single point, 15 runs (12 atoms): from 7 s to 20 s (both of those: 140 k-points) on 16 vCPUs, summing to 3.2 min.", "r²SCAN+rVV10 single point (12 atoms, 12 k-points, cell with vacuum): 24 s on 4 vCPUs (AMD EPYC).", "r²SCAN+rVV10 relaxation in a fixed cell, 10 runs (12 atoms, 20 k-points, cell with vacuum): from 9 s to 43 s (both of those: 5 steps) on 16 vCPUs, summing to 3.2 min.", "r²SCAN+rVV10 single point with band energies, 6 runs (12 atoms, 20 k-points, cell with vacuum): from 16 s (bands at 84 k-points) to 53 s (bands at 107 k-points) on 16 vCPUs, summing to 3.4 min.", "HSE06 single point with band energies, 2 runs (12 atoms): 45 s (48 k-points, bands at 8 k-points) and 53 s (6 k-points, bands at 9 k-points, cell with vacuum) on 32 vCPUs (AMD EPYC).", "r²SCAN+rVV10+SOC single point with band energies (12 atoms, 12 k-points, bands at 15 k-points, cell with vacuum): 16 s on 16 vCPUs (AMD EPYC).", "Together these used 3.6 vCPU-hours."]}}